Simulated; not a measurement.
{"formula": "CaBi2Ta2O9", "space_group": "C2/m", "property": "orbital make-up of the electronic states", "method": {"name": "r²SCAN, with Löwdin's projections of the states", "program": "our DFT code", "known_error": "In our tests on 61 crystals, our DFT code and VASP agreed within 0.05 eV on a centre and 1 point on a share nine times in ten, but another choice of orbitals often changes a share by 10 to 60% of itself, and typically moves a centre by 0.1 eV, or by 0.3 for an early metal's d and 0.7 for a metal's p."}, "notes": ["Our DFT code projects the states on free atoms' orbitals, made orthogonal by Löwdin's method, and our own script averages over energy, so counts and shares are approximate.", "A shell's centre is the mean energy of the middle 80% of its filled states, over all its element's atoms, and its marks are the means around their 10% and 90% points. Its count includes its share of the bonds, so a formally empty shell has one too.", "What a shell has below the lowest energy that is counted, as in the 2s bands of N, O and F, is left out, so its count can be short.", "Energies are from the valence-band top, and states are counted down to −12 eV, or −17 for Bi 6s. A shell may have gaps between its marks, so its centre is a mean and needn't be a level. Weight in a distant band can pull a mark far out, and the centre too.", "The shares of the highest filled and the lowest empty state are means over any states that are degenerate with them. Those within 0.3 eV can differ, since a flatter band nearby can outweigh that state.", "The rest of the states lies in shells that aren't named, such as most elements' outer s, or in no orbital, as between the atoms. Most metals' empty p shells aren't projected on, so their neighbours' counts and shares take in part of that weight.", "The empty d shell of Ca is projected on for the shares, and not for the counts.", "The d shell of Ca is wide enough to take in part of the neighbours' states, so its weight in the filled states can be too high.", "These states are calculated without spin–orbit coupling, which would split Bi 6p and Ta 5d."], "values": {"filled_shells": {"Bi 6s": {"electrons_per_atom": 1.8, "centre_eV": -8.3, "lower_mark_eV": -9.9, "upper_mark_eV": -1.3}, "Bi 6p": {"electrons_per_atom": 1.3, "centre_eV": -3.36, "lower_mark_eV": -4.9, "upper_mark_eV": -1.3}, "Ta 5d": {"electrons_per_atom": 2.3, "centre_eV": -4.02, "lower_mark_eV": -5.5, "upper_mark_eV": -2.1}, "O 2p": {"electrons_per_atom": 5.0, "centre_eV": -2.48, "lower_mark_eV": -4.9, "upper_mark_eV": -0.7}}, "shares_within_0.3_eV_of_the_valence_band_top_percent": {"O 2p": 96, "Bi 6s": 1, "Bi 6p": 1, "Ca 3d": 1, "the rest": 1}, "shares_within_0.3_eV_of_the_conduction_band_bottom_percent": {"Ta 5d": 93, "O 2p": 4, "Ca 3d": 3, "the rest": 1}, "shares_of_the_highest_filled_state_percent": {"O 2p": 92, "Bi 6s": 4, "Bi 6p": 2, "Ca 3d": 1, "the rest": 1}, "shares_of_the_lowest_empty_state_percent": {"Ta 5d": 94, "Ca 3d": 4, "O 2p": 1}}, "structure": {"cell": {"a": 5.521, "b": 5.521, "c": 12.757, "beta": 99.05}, "sites": [["Ca", "2a", 0, 0, 0], ["Bi", "4i", 0.2511, 0, 0.3995], ["Ta", "4i", 0.4333, 0, 0.8366], ["O", "2b", 0, 0.5, 0], ["O", "4h", 0, 0.2537, 0.5], ["O", "4i", 0.3988, 0, 0.6865], ["O", "8j", 0.1982, 0.2518, 0.8555]], "relaxed_in": "r²SCAN", "starting_structure": "a calculated one from the Materials Project"}, "ground_state": {"method": "r²SCAN", "program": "our DFT code", "energy_above_hull_meV_per_atom": 44, "magnetic_order": "none"}, "notes_on_the_results": {"notes": ["The remaining notes are on the crystal's structure and ground state.", "The crystal's relaxation began in space group P-1 with 14 atoms in the primitive cell, and ended within 0.03 Å of the higher symmetry of space group C2/m.", "The crystal lies 44 meV per atom above another structure of this formula, a measured one (COD 1526607) in space group Cmc2_1.", "Without spin–orbit coupling, a wide gap in r²SCAN of an oxide of Bi is typically within about 10% of the measured edge of absorption."]}, "run_times": {"this_property": ["Our DFT code, r²SCAN single point with density of states, 2 runs (14 atoms, 147 k-points, 980-point k-mesh for the density of states): 34 to 42 s each on 16 vCPUs (AMD EPYC).", "Of these, the runs added for the analysis of the shells (methods run: r²SCAN) used 11 vCPU-minutes.", "Of these, the runs added for the analysis of the band edges (methods run: r²SCAN) used 9.1 vCPU-minutes.", "A calculation may also rest on runs that weren't added for it."]}}